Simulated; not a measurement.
{"formula": "DyPtAs", "space_group": "P6_3/mmc", "property": "plasma frequency and Fermi velocity", "method": {"name": "r²SCAN", "program": "Our DFT code and BoltzTraP2 26.3.1", "known_error": "In our tests on 28 metals, its plasma frequencies missed the measured ones by 13% in the median and were mostly too high, most of all in the magnets Fe and FeSn, at 1.7 and 2.6 times the measured."}, "notes": ["BoltzTraP2 interpolated the bands from 480 irreducible k-points. The sums over the Fermi surface are at 300 K, without spin–orbit coupling. The plasma frequency is Drude's, unscreened. All electrons are taken to have one mean free path λ, which isn't calculated. Correlations that make electrons heavier are left out.", "The remaining notes are on the crystal's structure and ground state.", "Dy is calculated as trivalent, with its 4f electrons held in the core, so their moment and levels are left out. Its PAW file is pslibrary's, regenerated with an added f projector that was set by agreement with VASP.", "The ground state's values with spin–orbit coupling are our DFT code's without it, plus the changes that VASP finds in r²SCAN, since our DFT code can't add it with our PAW files that hold 4f electrons in the core."], "caution": "The crystal's structure or ground state is in some doubt; see the notes after the results.", "structure": {"cell": {"a": 4.265, "c": 15.238}, "sites": [["Dy", "2a", 0, 0, 0], ["Dy", "2b", 0, 0, 0.25], ["Pt", "4f", "1/3", "2/3", 0.1354], ["As", "4f", "1/3", "2/3", 0.6165]], "relaxed_in": "r²SCAN", "starting_structure": "a calculated one from the Materials Project"}, "values": {"plasma_frequency_eV": 2.99, "rms_fermi_velocity_1e5_m_per_s": 5.57, "resistivity_times_mean_free_path_1e-16_ohm_m2": 32.5, "lowest_plasma_frequency_eV": 2.68, "highest_plasma_frequency_eV": 3.52, "resistivity_times_mean_free_path_along_best_axis_1e-16_ohm_m2": 20.7, "resistivity_times_mean_free_path_along_worst_axis_1e-16_ohm_m2": 45.7}, "ground_state": {"method": "r²SCAN", "program": "our DFT code", "energy_above_hull_meV_per_atom": 0, "magnetic_order_without_4f_moments": "none"}, "notes_on_the_results": {"notes": ["The plasma frequency is 2.68 eV in the ab plane and 3.52 along c, with a root mean square of 2.99. On their own k-mesh, these sums have 0.22 states per eV and atom at the Fermi level.", "The resistivity times λ is 45.7 × 10⁻¹⁶ Ω m² in the ab plane and 20.7 along c, with a harmonic mean of 32.5.", "The remaining notes are on the crystal's structure and ground state.", "Learned potentials relaxed some other structures of this formula and put them higher, and DFT didn't calculate them, so one may still be lower."]}, "run_times": {"this_property": ["Our DFT code, r²SCAN single point with band energies (12 atoms, 243 k-points, bands at 32 k-points): 16 s on 4 vCPUs (AMD EPYC).", "Our DFT code, r²SCAN single point with band energies, 6 runs (12 atoms, 243 k-points): from 12 s (bands at 90 k-points) to 23 s (bands at 480 k-points) on 16 vCPUs (AMD EPYC), summing to 2.0 min.", "BoltzTraP2, band interpolation and Boltzmann transport, 4 runs (12 atoms, 10 bands): from 6 s (32 irreducible k-points) to 10 s (480 irreducible k-points) on 4 vCPUs (AMD EPYC), summing to 31 s.", "Together these used 35 vCPU-minutes."]}}